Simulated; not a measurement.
{"formula": "CsRbCo2Cl8", "space_group": "P-1", "property": "refractive index and optical absorption", "method": {"name": "r²SCAN+U+rVV10 by independent particles, moved to HSE06's gap, without excitons, local fields, phonons or spin–orbit coupling", "program": "dft", "known_error": "We have no test on magnets, and in our tests on 54 other crystals with direct gaps over 1.2 eV, it missed the refractive index measured below the gap by 3% on average."}, "notes": ["In a magnet one shift for all transitions is crude, and those within an ion's own shell, which colour many such crystals, are missing.", "The onsets share the error of HSE06's gap. In our tests on 44 magnetic insulators of 3d metals, HSE06 missed the measured gap, mostly an edge of absorption, by 0.7 eV on average, and was usually too wide.", "The remaining notes are on the crystal's structure and ground state.", "In our tests on five chlorides and bromides, the gap in r²SCAN with a U was up to 1.5 eV too narrow.", "r²SCAN+U+rVV10 can choose the wrong magnetic order, or give one to a crystal that really has none.", "With a U, an order of the d orbitals can distort a crystal far more than it really does."], "structure": {"cell": {"a": 6.659, "b": 6.789, "c": 9.987, "alpha": 71.22, "beta": 70.89, "gamma": 61.11}, "sites": [["Cs", "1a", 0, 0, 0], ["Rb", "1h", 0.5, 0.5, 0.5], ["Co", "2i", 0.2651, 0.2552, 0.2257], ["Cl", "2i", 0.0163, 0.439, 0.6962], ["Cl", "2i", 0.1656, 0.9694, 0.3101], ["Cl", "2i", 0.3326, 0.34, 0.9908], ["Cl", "2i", 0.427, 0.8544, 0.6892]], "relaxed_in": "r²SCAN+U+rVV10 (U = 2.3 eV on Co)", "starting_structure": "a calculated one from the Alexandria database"}, "values": {"refractive_index_at_long_wavelengths": 1.78, "electronic_permittivity": 3.16, "refractive_index_at_589_nm": 1.89, "refractive_index_at_589_nm_by_polarisation": {"at 46° from b": 1.87, "at 36° from c": 1.9, "at 21° from a": 1.91}, "birefringence_at_long_wavelengths": 0.014, "birefringence_at_589_nm": 0.04, "abbe_number": null, "onset_of_direct_absorption_at_1_per_μm_eV": 2.62, "onset_above_band_gap_eV": 0.04, "onset_of_direct_absorption_at_10_per_μm_eV": 2.95, "direct_absorption_at_589_nm_per_μm": 0, "efficiency_of_an_ideal_solar_cell_0.5_μm_thick_by_direct_absorption_percent": 9.3}, "ground_state": {"method": "r²SCAN+U+rVV10", "program": "dft", "energy_above_hull_meV_per_atom": 82, "magnetic_order": "antiferromagnetic"}, "notes_on_the_results": {"notes": ["Every transition is moved up by 1.07 eV, which makes the least direct gap 2.59 eV, as in HSE06. That is also its band gap, to within 0.02 eV.", "The transition across r²SCAN+U+rVV10's least direct gap is forbidden or nearly so: its Kane energy 2|p|²/m is under 0.01 eV. No transition at that point up to 3.0 eV higher has a mean Kane energy of 1 eV.", "Some polarisation reaches 1 per μm at 2.59 eV, and at 2.90 eV all of them do, a spread of 0.31 eV. The first polarisation lies at 40° from c and the last at 55° from b, 70° apart. In between, the strongest absorption falls back to 1.8 per μm, at 2.76 eV.", "Up to 10 eV, the mean ε₂, smoothed by 0.1 eV, has 5 peaks, of which the lowest in energy and the most prominent are 2.5 at 3.1 eV, 1.5 at 5.4 eV, 2.2 at 6.4 eV and 0.97 at 7.6 eV.", "The mean index rises by 0.1699 from 656 to 486 nm, for an Abbe number of 5.3, which doesn't count, since the crystal absorbs at or near those wavelengths.", "Sunlight (AM1.5G) offers 5.2 mA/cm² above the band gap of 2.58 eV, of which a film 500 nm thick on a mirror, with no reflection at its front, absorbs 4.4. With only the radiative loss of a perfect absorber with that gap, a film's efficiency would be 9.3%.", "The remaining notes are on the crystal's structure and ground state.", "The crystal's relaxation began in space group R-3 with 12 atoms in the primitive cell, and didn't keep that symmetry."]}, "run_times": {"this_property": ["HSE06 single point with band energies (24 atoms, 12 k-points, bands at 6 k-points, spin-polarised): 87 s on 32 vCPUs (Intel Xeon).", "r²SCAN+U+rVV10 single point with independent-particle optics (24 atoms, 54 k-points, 256 bands, k·p interpolation between the k-points, spin-polarised): 2.5 min on 16 vCPUs (Intel Xeon).", "r²SCAN+U+rVV10 single point with independent-particle optics (24 atoms, 54 k-points, 1 k-point for the optics, 66 empty bands, spin-polarised): 2.7 min on 16 vCPUs (Intel Xeon).", "Together these used 2.2 vCPU-hours."]}}